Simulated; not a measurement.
{"formula": "MnZrS3", "space_group": "P2_1/m", "property": "altermagnetism and spin splitting", "method": {"name": "r²SCAN", "program": "dft", "known_error": "Its classing of a given order agreed with a second analysis for all 137 antiferromagnets in our tests, so it is as sure as the calculated order and structure."}, "notes": ["These values belong to the calculated collinear order, which may well not be the real one, and another order would have others.", "In the calculated order, spins are opposed in all of the Mn–Mn pairs at 3.51 Å and in none at 3.61 Å. The real crystal's pattern can be another.", "The remaining notes are on the crystal's structure and ground state.", "r²SCAN can choose the wrong magnetic order, or give one to a crystal that really has none."], "caution": "The crystal's structure or ground state is in some doubt; see the notes after the results.", "structure": {"cell": {"a": 7.196, "b": 3.608, "c": 7.27, "beta": 95.43}, "sites": [["Mn", "2e", 0.1321, 0.25, 0.1737], ["Zr", "2e", 0.6193, 0.25, 0.2649], ["S", "2e", 0.1161, 0.25, 0.8229], ["S", "2e", 0.32, 0.25, 0.4756], ["S", "2e", 0.6209, 0.25, 0.8861]], "relaxed_in": "r²SCAN", "starting_structure": "a calculated one from the Alexandria database"}, "values": {"is_altermagnet": false, "largest_spin_moment_within_a_sphere_μB": 4.22}, "ground_state": {"method": "r²SCAN", "program": "dft", "energy_above_hull_meV_per_atom": 63, "magnetic_order": "antiferromagnetic"}, "notes_on_the_results": {"notes": ["It isn't an altermagnet, since a translation takes one spin's atoms to the other's, which makes the two spins' bands the same at every k-point. None of the orders that were searched is one.", "The remaining notes are on the crystal's structure and ground state.", "Without a U, the gap in r²SCAN of a compound with moments on an open d shell can be several times too narrow."]}}